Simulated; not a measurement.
{"formula": "ScRhIn", "space_group": "P-62m", "property": "electric field gradients and quadrupole couplings", "method": {"name": "r²SCAN", "program": "dft", "known_error": "In our tests on 74 crystals, 83 quadrupole couplings of various elements lay typically 10% from the measured ones, and within 25% four times in five, though small ones can be far off."}, "notes": ["The gradients are for atoms at rest. Vzz is the tensor's principal value of largest size. A coupling is the size of eQVzz/h, for the isotope's tabulated quadrupole moment Q (Stone, IAEA, INDC(NDS)-0833, 2021). A site's number counts its element's sites in the structure's order.", "Spin–orbit coupling is left out, which can move the gradients at and beside In. In our tests it moved some heavy elements' by next to nothing, and Bi's in Bi₂Se₃ by over half."], "caution": "Some of these results are doubtful; see the notes after them.", "values": {"sites": {"Sc": {"Vzz_1e21_V_per_m2": -1.69, "asymmetry": 0.65, "isotope": "45Sc", "quadrupole_coupling_size_MHz": 8.97, "highest_NQR_line_MHz": 1.84}, "Rh1": {"Vzz_1e21_V_per_m2": 8.23, "asymmetry": 0.0}, "Rh2": {"Vzz_1e21_V_per_m2": 9.2, "asymmetry": 0.0}, "In": {"Vzz_1e21_V_per_m2": 10.1, "asymmetry": 0.37, "Vzz_axis": "along c", "isotope": "115In", "quadrupole_coupling_size_MHz": 189, "highest_NQR_line_MHz": 31.2}}}, "structure": {"cell": {"a": 7.691, "c": 3.265}, "sites": [["Sc", "3f", 0.3919, 0, 0], ["Rh", "1a", 0, 0, 0], ["Rh", "2d", "1/3", "2/3", 0.5], ["In", "3g", 0.7201, 0, 0.5]], "relaxed_in": "r²SCAN", "starting_structure": "a calculated one from the Alexandria database"}, "ground_state": {"method": "r²SCAN", "program": "dft", "energy_above_hull_meV_per_atom": 68, "magnetic_order": "none"}, "notes_on_the_results": {"notes": ["By Löwdin's projections, In's p orbital along the axis of Vzz holds 0.72 electrons, and the two across it 0.86 each on average. These counts move charge from anions to cations, so they compare only between sites with like neighbours, and to about 0.03 electron. In our tests an imbalance of under 0.2 electron followed the gradient poorly.", "At Sc, Rh1 and Rh2, a coarser mesh of k-points may change the gradient by up to a quarter, or by 0.04 × 10²¹ V/m² where it is small.", "The remaining notes are on the crystal's structure and ground state.", "Learned potentials relaxed some other structures of this formula and put them higher, and DFT didn't calculate them, so one may still be lower."]}, "run_times": {"this_property": ["r²SCAN single point with electric field gradients (9 atoms, 3,025 k-points): 24 s on 16 vCPUs (AMD EPYC).", "r²SCAN single point with electric field gradients (9 atoms, 1,539 k-points): 47 s on 4 vCPUs (AMD EPYC).", "r²SCAN single point (9 atoms, 735 k-points): 33 s on 4 vCPUs (AMD EPYC).", "Together these used 12 vCPU-minutes."]}}